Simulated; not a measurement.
{"formula": "AgRu(SO4)2", "space_group": "C2/m", "property": "lattice thermal conductivity", "of": {"temperature_K": 300}, "method": {"name": "the phonons' Boltzmann equation with three-phonon, four-phonon and isotope scattering but none by spins, and wave-like tunnelling between branches, on forces from r²SCAN", "program": "The DFT code, and phono3py 4.13, with our own scripts for the force constants, the four-phonon rates and the isotopes' scattering", "known_error": "In our test of r²SCAN near 300 K on 44 crystals that are bonded in three dimensions, it lay typically 13% above single crystals' measured values and 50% above polycrystals', and one in ten was off by a factor of 2. None of those was a metal or a magnet, or held hydrogen. Our first tests had four-phonon rates from the quartic constants alone. With this record's method, on r²SCAN's or r²SCAN+rVV10's forces from the DFT code, 68 crystals' conductivities near 300 K lay a median of 12% above their measured values, and missed them by a factor of 1.3 on average. Most of those have no molecular ion."}, "notes": ["The crystal is taken as perfectly ordered, and any mixing of its elements on one kind of site, as in a solid solution, would usually lower the conductivity, and greatly if their masses differ widely.", "The conductivity is a mean over directions, for the perfect lattice as it is at 0 K, whether or not that survives to this temperature.", "The force constants were fitted to the forces in 58 randomly displaced supercells, with Born charges found by perturbation theory with PBEsol+U, on the crystal as relaxed in that, with a U of 3.5 eV on Ru.", "The strongest bonds set the cubic forces' share, which says little of a loosely held atom.", "The carriers' medians are weighted by the heat that each mode carries, and that of the free path needn't be the product of the other two. These medians follow whichever modes still carry the heat, so more scattering can raise them.", "The carriers' speed along a direction is only its part that way, and the figures that name no direction are of the mean.", "Branches are counted from the lowest at each wavevector.", "The phonons' mesh has 630 wavevectors, and a listed mode's share of the heat is that of all its equivalent wavevectors together. The modes nearest Γ also stand for the longer waves that the mesh misses, so their shares, and those of the lowest frequencies, depend on the mesh.", "Tunnelling between branches is in the conductivity, and is left out of the shares of the heat and of the medians.", "An element's sites are numbered in the order in which the structure lists them.", "The heat capacity and the diffusivity too are the vibrations' alone.", "Wavevectors q are in the reciprocal axes of the conventional cell.", "The remaining notes are on the crystal's structure and ground state.", "r²SCAN can choose the wrong magnetic order, or give one to a crystal that really has none."], "caution": "The crystal's structure or ground state is in some doubt; see the notes after the results.", "structure": {"cell": {"a": 8.05, "b": 5.175, "c": 7.312, "beta": 89.38}, "sites": [["Ag", "2a", 0, 0, 0], ["Ru", "2c", 0, 0, 0.5], ["S", "4i", 0.3619, 0, 0.2859], ["O", "4i", 0.252, 0, 0.4476], ["O", "4i", 0.2829, 0, 0.1099], ["O", "8j", 0.0248, 0.2666, 0.7026]], "relaxed_in": "r²SCAN", "starting_structure": "a calculated one, made by putting other elements into a structure from the Materials Project or the Crystallography Open Database and relaxing it with the learned potential PET-OMat"}, "values": {"conductivity_W_per_m_K": 1.7, "conductivity_by_axis_W_per_m_K": {"a": 1.6, "b": 2.8, "c": 0.79}, "principal_conductivities_W_per_m_K": [0.74, 1.6, 2.8], "isotopically_pure_conductivity_W_per_m_K": 1.7, "conductivity_in_100_nm_grains_W_per_m_K": 1.6, "conductivity_by_axis_within_one_100_nm_grain_W_per_m_K": {"a": 1.5, "b": 2.7, "c": 0.7}, "frequency_below_which_heat_is_carried_in_100_nm_grains_cm-1": {"50%": 114, "90%": 376}, "percent_of_heat_by_the_lowest_three_branches_in_100_nm_grains": 31, "lattice_thermal_diffusivity_mm2_per_s": 0.8, "isochoric_heat_capacity_MJ_per_m3_K": 2.17, "heat_carriers": {"median_free_path_nm": 2.2, "median_speed_km_per_s": 2.2, "median_lifetime_ps": 0.96, "percent_of_heat_capacity_that_carries_half_the_heat": 8.1}, "heat_carriers_along_the_best_direction": {"median_speed_km_per_s": 2.0, "median_lifetime_ps": 0.84, "percent_of_heat_capacity_that_carries_half_the_heat": 6.0}, "heat_carriers_along_the_worst_direction": {"median_speed_km_per_s": 1.2, "median_lifetime_ps": 2.1, "percent_of_heat_capacity_that_carries_half_the_heat": 0.81}, "frequency_below_which_heat_is_carried_cm-1": {"50%": 105, "90%": 364}, "percent_of_heat_by_frequency_cm-1": {"0 to 100": 49, "100 to 200": 23, "200 to 300": 13, "300 to 400": 7, "400 to 500": 3, "500 to 600": 1, "over 600": 4}, "percent_of_heat_by_branch": {"1": 9, "2": 15, "3": 12, "4": 8, "5": 7, "6": 6, "7 to 36": 44}, "modes_that_carry_the_most_heat": [{"branch": 3, "at": "q = (0, 0, 1/7)", "equivalent_wavevectors": 2, "frequency_cm-1": 28, "speed_km_per_s": 4.3, "lifetime_ps": 14, "percent_of_heat": 2.6}, {"branch": 3, "at": "q = (1/5, 0, 0)", "equivalent_wavevectors": 2, "frequency_cm-1": 38, "speed_km_per_s": 4.4, "lifetime_ps": 7.9, "percent_of_heat": 2.1}, {"branch": 2, "at": "q = (0, 1/9, 0)", "equivalent_wavevectors": 2, "frequency_cm-1": 21, "speed_km_per_s": 3.0, "lifetime_ps": 20, "percent_of_heat": 2.0}, {"branch": 2, "at": "q = (0, 1/9, 1/7)", "equivalent_wavevectors": 4, "frequency_cm-1": 25, "speed_km_per_s": 2.5, "lifetime_ps": 15, "percent_of_heat": 1.7}, {"branch": 2, "at": "q = (1/5, 0, 0)", "equivalent_wavevectors": 2, "frequency_cm-1": 21, "speed_km_per_s": 2.2, "lifetime_ps": 27, "percent_of_heat": 1.7}, {"branch": 1, "at": "q = (0, 1/9, 0)", "equivalent_wavevectors": 2, "frequency_cm-1": 16, "speed_km_per_s": 2.3, "lifetime_ps": 17, "percent_of_heat": 1.0}, {"branch": 2, "at": "q = (1/5, 1/9, 0)", "equivalent_wavevectors": 4, "frequency_cm-1": 32, "speed_km_per_s": 2.4, "lifetime_ps": 8.3, "percent_of_heat": 1.0}, {"branch": 2, "at": "q = (0, 0, 1/7)", "equivalent_wavevectors": 2, "frequency_cm-1": 16, "speed_km_per_s": 2.4, "lifetime_ps": 15, "percent_of_heat": 0.9}], "heat_capacity_weighted_anharmonic_linewidth_percent_of_frequency": 3.7, "cubic_forces_at_classical_thermal_displacements_percent_of_harmonic": 14, "four_phonon_percent_of_heat_carrying_phonons_scattering": 13, "tunnelling_percent_of_conductivity": 18}, "ground_state": {"method": "r²SCAN", "program": "dft", "energy_above_hull_meV_per_atom": 0, "magnetic_order": "antiferromagnetic"}, "notes_on_the_results": {"notes": ["The isotopes' scattering is by Tamura's formula, with each atom's density of modes from our own sum over 27,777 wavevectors, in place of phono3py's widths.", "The four-phonon rates are our own sum of the golden rule. Beside the quartic constants, their amplitude has the cubic ones in second order, which cancel much of the quartic term where stiff bonds swing.", "Resonances, which the three-phonon rates already count, are subtracted from the four-phonon ones, and a rate that then falls below zero is set to zero.", "The direction of the lowest principal value lies 13° from the normal to a and b.", "The forces are those of the antiferromagnetic state that was calculated, at 0 K. Its spins then have less symmetry than the crystal, so the fit averages the force constants over their domains, and misses the harmonic forces by 2.9%. Heat that the spins carry is left out, and so is their scattering of phonons. That scattering would lower the lattice's part, above all where the spins are disordered. In our test at 300 K, MnF₂, MnO and MnTe, and NiO and Fe₂O₃ with a U, came out at 0.7 to 1.4 times their measured conductivities, but Cr₂O₃ at 3.4 times.", "The conductivity would be 14% higher without four-phonon scattering, and 3% lower in the relaxation-time approximation.", "Our own correction for the longest sound waves, which phono3py's mesh samples poorly, gives 7% of the conductivity.", "The grains' walls are taken to scatter every phonon. The conductivity in grains includes 0.32 W/(m K) of tunnelling, which was calculated again with the walls' scattering added to the modes' widths. The values by axis within one grain include tunnelling.", "Tunnelling isn't calculated again for the mean values without four-phonon scattering and with one isotope of each element, but is held at 0.32 W/(m K).", "By the fitted force constants, the lowest optical mode at Γ is 46 cm⁻¹, moving the atoms mostly along b, with 72% of its kinetic energy on Ag and 14% on O; and the lowest mode of the waves that double the cell, at q = (0, 0, 1/2), is 24 cm⁻¹, moving the atoms mostly along b, with 77% of its kinetic energy on Ag and 23% on O (19% on O3). Under 40 cm⁻¹ the fit can be off by tens of cm⁻¹, and can hide a weak instability. A mode can be low because its atoms are heavy, so these shares needn't show which atom is held most loosely.", "A separate calculation of its harmonic spectrum, by frozen waves, found no imaginary mode at its own wavevectors.", "The remaining notes are on the crystal's structure and ground state.", "Without a U, the gap in r²SCAN of a compound with moments on an open d shell can be several times too narrow.", "The ground state leaves out spin–orbit coupling, which is strong on Ru, and can change or remove the moments, and with them the order and any gap."]}, "run_times": {"this_property": ["Drawing of randomly displaced supercells: 3 s on 4 vCPUs (AMD EPYC).", "r²SCAN single point, 62 runs (spin-polarised): from 29 s (96 atoms, 4 k-points) to 3.8 min (120 atoms, 2×2×2 k-mesh) on 16 vCPUs (AMD EPYC), summing to 93 min.", "PBEsol+U single point, 4 runs (24 atoms, spin-polarised): from 13 s (18 k-points, light settings) to 26 s (32 k-points) on 4 vCPUs (AMD EPYC), summing to 72 s.", "PBEsol+U single point (24 atoms, 144 k-points, spin-polarised): 23 s on 16 vCPUs (AMD EPYC).", "PBEsol+U search for the lowest filling of the orbitals, 2 runs (24 atoms, 8 k-points, spin-polarised, light settings): 16 to 48 s each on 4 vCPUs (AMD EPYC).", "PBEsol+U relaxation (24 atoms, 32 k-points, spin-polarised, 8 steps): 20 s on 16 vCPUs (AMD EPYC).", "PBEsol+U single point with band energies, 2 runs (24 atoms, 144 k-points, spin-polarised): 38 s (bands at 68 k-points) and 51 s (bands at 135 k-points) on 16 vCPUs (AMD EPYC).", "PBEsol+U DFPT permittivity and Born charges with their ground state (24 atoms, 60 k-points, further k-points of its own for the field's response, spin-polarised): 95 s on 16 vCPUs (AMD EPYC).", "phono3py and our own script, phonon Boltzmann transport with three-phonon scattering and randomly sampled four-phonon processes, after a fit of force constants to given forces (12 atoms, 630 three-phonon q-points): 12 min on 16 vCPUs (AMD EPYC).", "Together these used 29 vCPU-hours."]}}